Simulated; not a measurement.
{"formula": "BaZnSnF6", "space_group": "P3", "property": "Pockels effect", "method": {"name": "r²SCAN perturbation theory for χ⁽²⁾, the Raman tensors, the Born charges and the vibrations at Γ, in a clamped cell at 0 K and at low optical frequency", "program": "The DFT code, with our own scripts for combining those by Veithen, Gonze and Ghosez's formula", "known_error": "In our tests on ten bulk crystals with gaps over 1.5 eV in r²SCAN, a main entry was typically 16% from the measured one and 0.6 to 1.3 times it, but three or four times off against films of AlN and GaN, and other entries were rougher."}, "notes": ["r is in Voigt's notation, with x along a and z along c. Symmetry gives the entries that aren't listed, and all change sign in the inverted crystal.", "Each largest value is over all polarisations of the light and directions of the field. The field's sense, which isn't given, is the one that makes r positive, and its parts' signs follow that.", "A field E changes the refractive index n by −n³rE/2.", "Where a cation has a lone pair, as Pb, Bi and Sn can, r²SCAN can greatly overstate the polar distortion, as it did in PbTiO₃ and Sn₂P₂S₆.", "The values leave out spin–orbit coupling.", "The remaining notes are on the crystal's structure and ground state.", "The gap of a halide in r²SCAN is typically 25 to 35% too narrow, by our tests."], "structure": {"cell": {"a": 5.852, "c": 4.541}, "sites": [["Ba", "1a", 0, 0, 0], ["Zn", "1b", "1/3", "2/3", 0.3567], ["Sn", "1c", "2/3", "1/3", 0.4383], ["F", "3d", 0.1032, 0.7852, 0.5371], ["F", "3d", 0.4678, 0.0173, 0.1078]], "relaxed_in": "r²SCAN", "starting_structure": "a calculated one from the Alexandria database"}, "values": {"largest_r_pm_per_V": 12.6, "largest_n3r_pm_per_V": 58.8, "largest_n3r_over_the_permittivity_along_the_field_pm_per_V": 1.96, "of_the_largest_r": {"light_polarised": "at θ = 50° from z and φ = 53° from x", "field": "at θ = 84° from z and φ = 80° from x", "electrons_part_pm_per_V": 0.11, "ions_part_pm_per_V": 12.5, "clamped_permittivity_along_the_field": 46.8, "vibrations_that_give_most": [{"frequency_cm-1": 61, "part_pm_per_V": 11.9, "kinetic_energy": "64% on F and 35% on Sn"}]}, "of_the_largest_n3r_over_the_permittivity": {"light_polarised": "at θ = 57° from z and φ = 54° from x", "field": "at θ = 21° from z and φ = 80° from x", "refractive_index": 1.677, "r_pm_per_V": 5.82, "electrons_part_pm_per_V": -0.01, "ions_part_pm_per_V": 5.83, "clamped_permittivity_along_the_field": 14.0, "vibrations_that_give_most": [{"frequency_cm-1": 61, "part_pm_per_V": 4.26, "kinetic_energy": "64% on F and 35% on Sn"}, {"frequency_cm-1": 111, "part_pm_per_V": 0.71, "kinetic_energy": "50% on Ba, 39% on Zn and 11% on F"}]}, "r_pm_per_V": {"r51": -9.66, "r41": 4.78, "r11": 3.33, "r13": -1.93, "r22": -0.37, "r33": -0.35}, "electrons_parts_pm_per_V": {"r51": -0.1, "r41": 0.0, "r11": 0.06, "r13": -0.09, "r22": -0.05, "r33": 0.43}, "ions_parts_pm_per_V": {"r51": -9.56, "r41": 4.78, "r11": 3.27, "r13": -1.83, "r22": -0.32, "r33": -0.78}, "refractive_indices_for_light_polarised": {"across c": 1.701, "along c": 1.624}}, "ground_state": {"method": "r²SCAN", "program": "dft", "energy_above_hull_meV_per_atom": 49, "magnetic_order": "none"}, "notes_on_the_results": {"notes": ["The electrons' response keeps r²SCAN's own gap, which is about 4.9 eV on its k-mesh, though a mesh can miss the band edges. The cell is clamped, as above its acoustic resonances, so the part that a piezoelectric strain adds is left out.", "An assumed error of 0.06 eV/Å² in the force constants could change the largest r by about 1.94 pm/V.", "The product n³r is largest for about the same light and field as r.", "An assumed error of 0.06 eV/Å² in the force constants could change the r in the largest n³r over the permittivity by about 0.72 pm/V."]}, "run_times": {"this_property": ["r²SCAN DFPT Raman tensors and χ⁽²⁾ with their ground state (9 atoms, 36 k-points, 80-point k-mesh for the density and further k-points of its own for the field's response): 27 s on 16 vCPUs (AMD EPYC).", "r²SCAN DFPT Γ-point phonons, permittivity and Born charges with their ground state (9 atoms, 80 k-points, further k-points of its own for the field's response): 15 s on 16 vCPUs (Intel Xeon).", "Together these used 11 vCPU-minutes."]}}